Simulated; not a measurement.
{"formula": "YPd7Si2", "space_group": "I4/mmm", "property": "relaxed structure and formation energy", "method": {"name": "r²SCAN", "program": "dft", "known_error": "On alloys and other crystals with few anions or none in our tests, it missed measured formation enthalpies by 0.05 eV per atom and volumes by 1.5% on average. Its competing phases and elements may have used any of our builds. Put on one zero, their energies agreed within 0.13 meV per atom in nine of ten, but about one magnetic run in fifty ended in another state."}, "notes": ["A learned potential took the relaxation's first steps, and DFT finished it. No distortion of lower symmetry was looked for, except any that an order of spins or orbitals brings, so the crystal may be unstable against one.", "The hull is built from a list of measured and predicted phases of these elements, in the same method. Most of those were relaxed by a learned potential and then loosely by DFT, which in a few left the potential's cell as it was.", "In our tests the cohesive energies of 22 transition metals missed by 0.4 eV per atom on average, and a compound carries its elements' errors in proportion.", "The states at the Fermi level are averaged over about 0.1 eV.", "A label such as Pd1 counts that element's sites, in the structure's order.", "The formation energy is relative to hcp Y (ferromagnetic in r²SCAN, unlike the real metal; the moments lower that metal by about 40 meV per Y atom), fcc Pd (ferromagnetic in r²SCAN, unlike the real metal; the moments lower that metal by about 10 meV per Pd atom) and diamond Si.", "Our list of phases has no other structure of this formula, so none was compared."], "structure": {"cell": {"a": 4.004, "c": 20.025}, "sites": [["Y", "2a", 0, 0, 0], ["Pd", "2b", 0, 0, 0.5], ["Pd", "4d", 0, 0.5, 0.25], ["Pd", "8g", 0, 0.5, 0.108], ["Si", "4e", 0, 0, 0.3244]], "relaxed_in": "r²SCAN", "before_relaxation": {"source": "a calculated one from the Alexandria database", "space_group": "I4/mmm", "cell": {"a": 4.044, "c": 20.161}, "sites": [["Y", "2a", 0, 0, 0], ["Pd", "2b", 0, 0, 0.5], ["Pd", "4d", 0, 0.5, 0.25], ["Pd", "8g", 0, 0.5, 0.1081], ["Si", "4e", 0, 0, 0.3244]]}}, "values": {"formation_energy_eV_per_atom": -0.768, "energy_above_hull_meV_per_atom": 44, "cohesive_energy_eV_per_atom": 4.98, "band_gap_eV": 0.0, "states_at_fermi_level_per_eV_per_atom": 0.26, "unenhanced_sommerfeld_coefficient_mJ_per_K2_per_mol_of_atoms": 0.61, "density_g_per_cm3": 9.21, "volume_Å3_per_atom": 16.05, "magnetic_order": "none", "dimensions_of_bonding": 3, "is_polar": false, "nearest_neighbours_Å": {"Pd–Si": 2.42, "Y–Pd": 2.83}, "neighbours": {"Y": "12 Pd (4 at 2.83 and 8 at 2.95 Å) [cuboctahedron]", "Pd1": "4 Y at 2.83 Å and 8 Pd at 2.95 Å [cuboctahedron]", "Pd2": "4 Si at 2.50 Å and 6 Pd (4 at 2.83 and 2 at 2.84 Å)", "Pd3": "2 Si at 2.42 Å (112° apart), 7 Pd (4 at 2.83, 1 at 2.84 and 2 at 2.95 Å) and 2 Y at 2.95 Å", "Si": "8 Pd (4 at 2.42 and 4 at 2.50 Å) [cube]"}, "lowest_mixture_of_other_formulas": [{"formula": "Y3Pd20Si6", "space_group": "Fm-3m", "share_of_atoms": 0.725, "formation_energy_eV_per_atom": -0.834, "structure_is_by_analogy": true}, {"formula": "YPd5Si", "space_group": "P4/mmm", "share_of_atoms": 0.175, "formation_energy_eV_per_atom": -0.836, "structure_is_from": "Alexandria"}, {"formula": "Pd3Si", "space_group": "Pnma", "share_of_atoms": 0.1, "formation_energy_eV_per_atom": -0.608, "structure_is_from": "the Materials Project"}], "energy_above_that_mixture_meV_per_atom": 44}, "notes_on_the_results": {"notes": ["No lower state came from starting with parallel spins."]}, "run_times": {"relaxation_and_ground_state": ["The learned potential PET-MAD, first guess at the structure, which DFT may not use (10 atoms): 14 s on 4 vCPUs (AMD EPYC).", "r²SCAN single point, 5 runs (10 atoms): from 8 s (64 k-points, spin-polarised) to 13 s (675 k-points) on 4 vCPUs (AMD EPYC), summing to 50 s.", "r²SCAN relaxation (10 atoms, 243 k-points, 4 steps): 13 s on 4 vCPUs (AMD EPYC).", "r²SCAN relaxation (10 atoms, 675 k-points, 5 steps): 12 s on 16 vCPUs (AMD EPYC).", "r²SCAN single point with band energies (10 atoms, 288 k-points, bands at 157 k-points): 10 s on 16 vCPUs (AMD EPYC).", "Together these used 11 vCPU-minutes."]}}